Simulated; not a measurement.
{"formula": "CsPbBr3", "space_group": "Pnma", "property": "relaxed structure and ground state", "method": {"name": "LDA", "program": "dft", "in_general": "The crystal is relaxed with density functional theory in a plane-wave PAW code, using LDA, the local density approximation, with spin. DFT starts from a learned potential's guess (PET-MAD or PET-OMat) where that lies near the starting structure, and from the starting structure too where the guess goes far. A few collinear magnetic orders are tried wherever a moment survives, and the relaxation keeps the starting symmetry unless such an order lowers it. All this is at 0 K, for perfectly ordered crystals, without zero-point energy, spin–orbit coupling, a Hubbard U or long-range dispersion forces.", "caveats": ["Spin–orbit coupling, which is left out, may narrow this gap. In our tests on 186 insulators with lead, pooled over methods from PBE and r²SCAN to hybrids and G₀W₀, it took 0.3 eV off the gap in the median, and up to 1.4.", "Its PAW files were made for PBE, and in tests two programs' LDA formation energies typically differed by 0.01 eV per atom, and by 0.02 in oxides."]}, "structure": {"cell": {"a": 8.365, "b": 11.484, "c": 7.595}, "sites": [["Cs", "4c", 0.0839, 0.25, 0.467], ["Pb", "4a", 0, 0, 0], ["Br", "4c", 0.4924, 0.25, 0.5772], ["Br", "8d", 0.1922, 0.5398, 0.6805]], "relaxed_in": "LDA", "starting_structure": "a measured one from the Crystallography Open Database", "before_relaxation": {"space_group": "Pnma", "cell": {"a": 8.244, "b": 11.735, "c": 8.198}, "sites": [["Cs", "4c", 0.031, 0.25, 0.493], ["Pb", "4a", 0, 0, 0], ["Br", "4c", 0.4963, 0.25, 0.5455], ["Br", "8d", 0.2065, 0.5239, 0.7061]]}}, "values": {"volume_Å3_per_atom": 36.48, "density_g_per_cm3": 5.28, "formation_energy_eV_per_atom": -1.276, "band_gap_eV": 1.71, "least_direct_gap_eV": 1.71, "magnetic_order": "none"}, "measured": ["Measured at an unlisted temperature: a = 8.244 Å, b = 11.735 Å and c = 8.198 Å (Stoumpos et al., Crystal Growth & Design, 2013; COD 4510745). The relaxed volume is 8.0% smaller. In the measured cell, the relaxed fractional coordinates put every atom within 0.49 Å of its measured place."], "notes_on_the_results": {"notes": ["Relaxed CsPbBr₃: space group Pnma, 20 atoms in the primitive cell, 36.48 Å³ per atom, 5.28 g/cm³", "Neighbours: Cs has 9 Br at 3.52 to 4.20 Å [1 more Br at 5.02 Å]. Pb has 6 Br (2 at 2.93 and 4 at 2.95 Å) [PbBr₆ octahedron, angles 86 to 94°]. Br1 has 2 Pb at 2.93 Å (157° apart) and 3 Cs (1 at 3.52, 1 at 3.55 and 1 at 4.20 Å). Br2 has 2 Pb at 2.95 Å (147° apart) and 3 Cs (1 at 3.52, 1 at 3.75 and 1 at 3.81 Å).", "DFT ends in this structure both from the starting structure and from a learned potential's guess.", "Formation energy: −1.276 eV per atom, from bcc Cs (space group Im-3m), fcc Pb (space group Fm-3m) and solid Br₂ (space group Cmce).", "Magnetism: no moments survive from a start with parallel spins.", "Band gap (LDA): 1.71 eV, direct, at Γ. Spin–orbit coupling, which is left out, may narrow this gap. In our tests on 186 insulators with lead, pooled over methods from PBE and r²SCAN to hybrids and G₀W₀, it took 0.3 eV off the gap in the median, and up to 1.4."]}, "run_times": {"this_calculation": ["LDA single point, 2 runs (20 atoms, 18 k-points, spin-polarised): 26 to 27 s each on 4 vCPUs (AMD EPYC).", "LDA relaxation, 3 runs (20 atoms): from 10 s (8 k-points, 2 steps) to 78 s (18 k-points, 10 steps) on 4 vCPUs (AMD EPYC), summing to 2.2 min.", "LDA relaxation (20 atoms, 72 k-points, 3 steps): 16 s on 16 vCPUs (AMD EPYC).", "LDA single point with band energies (20 atoms, 18 k-points, bands at 44 k-points): 19 s on 16 vCPUs (Intel Xeon).", "LDA single point with band energies (20 atoms, 18 k-points, bands at 9 k-points): 12 s on 4 vCPUs (AMD EPYC).", "Together these used 22 vCPU-minutes."]}}